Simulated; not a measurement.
{"formula": "Tb2TiO5", "space_group": "Pnma", "property": "electronic permittivity and Born charges", "method": {"name": "HSE06 perturbation theory, with the ions held, on the structure from r²SCAN", "program": "our DFT code", "known_error": "In our tests of HSE06 on 19 crystals without moments, the electronic permittivity was typically 2% from the measured one, and at worst 35% too low, but no tested crystal had 4f in the core."}, "notes": ["The indices and the reflectance, at normal incidence, hold well below the gap and above the vibrations, and the polarisability is by Clausius and Mossotti's relation. A single permittivity is a mean over directions, and the single index and the reflectance follow from the mean electronic permittivity. The principal indices are listed lowest first, and the birefringence is their spread.", "Tensors have x along a and y in the plane of a and b, and a Born tensor is that of the atom at its site's listed position, with a row for each direction of the field. An element's sites are numbered in the structure's order.", "The structure's stability wasn't tested in HSE06.", "The remaining notes are on the crystal's structure and ground state.", "Tb is calculated as trivalent, with its 4f electrons held in the core, so their moment and levels are left out. Its PAW file is pslibrary's, regenerated with an added f projector that was set by agreement with VASP.", "Tb's filled 4f level can really lie above the anions' bands, and narrow the gap greatly.", "The gap in r²SCAN is usually too narrow, unless a real 4f level lies inside it."], "caution": "The crystal's structure or ground state is in some doubt; see the notes after the results.", "values": {"electronic_permittivity": 3.88, "refractive_index": 1.97, "principal_refractive_indices": [1.957, 1.975, 1.977], "birefringence": 0.02, "reflectance_below_the_gap": 0.107, "electronic_polarisability_Å3_per_formula_unit": 12.7, "electronic_permittivity_tensor": [[3.83, 0, 0], [0, 3.91, 0], [0, 0, 3.9]], "born_charges_e": [{"site": "Tb1", "mean": 4.03, "tensor": [[4.22, 0, 0.04], [0, 3.83, 0], [-0.36, 0, 4.03]]}, {"site": "Tb2", "mean": 3.77, "tensor": [[3.82, 0, 0.28], [0, 3.85, 0], [-0.05, 0, 3.64]]}, {"site": "Ti", "mean": 4.45, "tensor": [[3.75, 0, 0.15], [0, 4.98, 0], [0.45, 0, 4.63]]}, {"site": "O1", "mean": -2.25, "tensor": [[-3.59, 0, -0.79], [0, -1.82, 0], [-0.79, 0, -1.33]]}, {"site": "O2", "mean": -2.57, "tensor": [[-1.88, 0, -0.14], [0, -2.21, 0], [-0.3, 0, -3.6]]}, {"site": "O3", "mean": -2.53, "tensor": [[-2.21, 0, 0.36], [0, -2.35, 0], [0.37, 0, -3.04]]}, {"site": "O4", "mean": -2.44, "tensor": [[-1.6, 0, -0.06], [0, -3.93, 0], [0.1, 0, -1.8]]}, {"site": "O5", "mean": -2.46, "tensor": [[-2.51, 0, -0.09], [0, -2.35, 0], [-0.4, 0, -2.52]]}]}, "structure": {"cell": {"a": 10.381, "b": 3.704, "c": 11.275}, "sites": [["Tb", "4c", 0.1145, 0.25, 0.2233], ["Tb", "4c", 0.1367, 0.25, 0.5558], ["Ti", "4c", 0.1745, 0.25, 0.8802], ["O", "4c", 0.008, 0.25, 0.8455], ["O", "4c", 0.2238, 0.25, 0.0419], ["O", "4c", 0.257, 0.25, 0.7298], ["O", "4c", 0.2643, 0.25, 0.3829], ["O", "4c", 0.4933, 0.25, 0.1049]], "relaxed_in": "r²SCAN", "starting_structure": "a calculated one from the Materials Project"}, "ground_state": {"method": "r²SCAN", "program": "our DFT code", "energy_above_hull_meV_per_atom": 0, "magnetic_order_without_4f_moments": "none"}, "notes_on_the_results": {"notes": ["The remaining notes are on the crystal's structure and ground state.", "Learned potentials relaxed some other structures of this formula and put them higher, and DFT didn't calculate them, so one may still be lower."]}, "run_times": {"this_property": ["Our DFT code, HSE06 single point (32 atoms, 6 k-points): 61 s on 16 vCPUs (AMD EPYC).", "Our DFT code, HSE06 DFPT permittivity and Born charges with their ground state (32 atoms, 6 k-points): 5.1 min on 16 vCPUs (AMD EPYC).", "Together these used 97 vCPU-minutes."]}}